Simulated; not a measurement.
{"formula": "Rb3Cd2Cl7", "space_group": "I4/mmm", "property": "Seebeck coefficient against doping and temperature", "of": {"carriers": "electrons"}, "method": {"name": "Boltzmann equation at a constant relaxation time, on r²SCAN's bands with spin–orbit coupling and without rVV10", "program": "The DFT code and BoltzTraP2 26.3.1", "known_error": "In our only tests with gaps over 1 eV in r²SCAN, on three oxides and TiCoSb, whose gaps reach 2.2 eV, it fell short of all 14 measured coefficients, typically by a third. Our checks add no k-points between the lines that a note describes, so a value can occasionally be off by several times what they show, above all where many bands cross near an edge, as in a supercell."}, "notes": ["Each mass is that of one parabolic band with as many electrons and the same conductivity or Seebeck coefficient.", "While one sign of carrier conducts, the coefficient depends on how the relaxation time changes with energy, and not on its length. The second set of values has scattering in proportion to the density of states, which in doped crystals missed measurements by more, nearly always falling short, and sometimes had the wrong sign.", "The highest power factor is sought among the dopings of 10¹⁷ to 10²¹ per cm³ that give the coefficient the carriers' own sign, and leave the Fermi level within 0.5 eV of the gap.", "Doping only moves the Fermi level in the static crystal's bands, which is crude at 10²¹ per cm³. Phonon drag and polarons are left out, and whether the crystal can be so doped or so heated isn't calculated.", "The remaining notes are on the crystal's structure and ground state.", "The gap of a halide in r²SCAN+rVV10 is typically 25 to 35% too narrow, by our tests."], "caution": "Some of these results are doubtful; see the notes after them.", "values": {"net_doping_per_cm3": [1e+18, 1e+19, 1e+20, 1e+21], "seebeck_coefficient_microvolt_per_K": {"300 K": [-420, -229, -75, null], "600 K": [-506, -309, -125, null], "900 K": [-549, -351, -160, null]}, "seebeck_coefficient_with_scattering_by_density_of_states_microvolt_per_K": {"300 K": [-366, -180, -66, null], "600 K": [-469, -276, -114, null], "900 K": [-525, -330, -149, null]}, "seebeck_coefficient_by_axis_microvolt_per_K": {"a": {"300 K": [-424, -234, -77, null], "600 K": [-510, -314, -128, null], "900 K": [-552, -355, -162, null]}, "c": {"300 K": [-374, -178, -4, null], "600 K": [-431, -232, -36, null], "900 K": [-462, -263, -61, null]}}, "conductivity_over_relaxation_time_1e18_per_ohm_m_s": {"300 K": [0.058, 0.57, 5.3, null], "600 K": [0.055, 0.54, 5.2, null], "900 K": [0.053, 0.52, 5.1, null]}, "conductivity_over_relaxation_time_by_axis_1e18_per_ohm_m_s": {"a": {"300 K": [0.079, 0.79, 7.6, null], "600 K": [0.077, 0.77, 7.5, null], "900 K": [0.076, 0.76, 7.5, null]}, "c": {"300 K": [0.016, 0.15, 0.54, null], "600 K": [0.0093, 0.086, 0.43, null], "900 K": [0.0061, 0.058, 0.34, null]}}, "fermi_level_above_the_conduction_band_bottom_eV": {"300 K": [-0.06, 0.01, 0.13, null], "600 K": [-0.18, -0.05, 0.12, null], "900 K": [-0.31, -0.13, 0.09, null]}, "conductivity_mass_in_electron_masses": {"300 K": [0.48, 0.49, 0.54, null], "600 K": [0.52, 0.52, 0.54, null], "900 K": [0.54, 0.54, 0.55, null]}, "seebeck_mass_in_electron_masses": {"300 K": [0.56, 0.57, 0.55, null], "600 K": [0.55, 0.55, 0.51, null], "900 K": [0.51, 0.51, 0.48, null]}, "highest_power_factor_over_relaxation_time_1e10_W_per_m_K2_s": {"300 K": 3.7, "600 K": 8.5, "900 K": 13}, "doping_at_that_power_factor_per_cm3": {"300 K": 4e+19, "600 K": 7e+19, "900 K": 1e+20}, "seebeck_coefficient_at_that_power_factor_microvolt_per_K": {"300 K": -137, "600 K": -157, "900 K": -163}, "gap_of_these_bands_eV": 3.24}, "structure": {"cell": {"a": 5.178, "c": 26.273}, "sites": [["Rb", "2a", 0, 0, 0], ["Rb", "4e", 0, 0, 0.18], ["Cd", "4e", 0, 0, 0.3999], ["Cl", "2b", 0, 0, 0.5], ["Cl", "4e", 0, 0, 0.3024], ["Cl", "8g", 0, 0.5, 0.095]], "relaxed_in": "r²SCAN+rVV10", "starting_structure": "a calculated one from the Materials Cloud three-dimensional crystals database, as copied in the data set Massive Atomic Diversity"}, "ground_state": {"method": "r²SCAN+rVV10", "program": "dft", "energy_above_hull_meV_per_atom": 15, "magnetic_order": "none"}, "notes_on_the_results": {"notes": ["The bands have a gap of 3.24 eV, against a gap of 3.24 eV without spin–orbit coupling.", "The sums count the calculated bands' states within 1.2 eV of the band edges, with BoltzTraP2's limit on the Fermi function's argument (fd._FD_XMAX) set to 60. For the second set, our script finds the mean squared velocity at each energy in bins of 0.005 meV, on up to eight randomly shifted k-meshes.", "BoltzTraP2 interpolated the bands from 586 k-points that symmetry leaves distinct, and misses further points near the edges by about 1 meV. The crystal's lattice planes lie up to 13.1 Å apart, so each k-point near a band edge was put on a line of 16 across the zone, at right angles to those planes. As a check, the sums were repeated with lines of half as many, and with a Fourier series that is smoother from one line to the next, each time with other random shifts. That changes the given tables of Seebeck coefficients and conductivities by 1% or less, with a coefficient's size taken as at least 86 μV/K and at most 500.", "A null Seebeck coefficient at one doping is where the Fermi level would lie over 0.5 eV beyond the gap, which wasn't calculated.", "The values without an axis are for grains of all orientations side by side. It can conduct under 5% as well along c as it does at best, so the coefficient there is of little use."]}, "run_times": {"this_property": ["r²SCAN single point, 2 runs (12 atoms): 7 s (25 k-points) and 13 s (100 k-points) on 4 vCPUs (AMD EPYC).", "r²SCAN single point with band energies, 2 runs (12 atoms, 25 k-points): 12 s (bands at 16 k-points) and 18 s (bands at 32 k-points) on 4 vCPUs (AMD EPYC).", "r²SCAN+SOC single point with band energies, 3 runs (12 atoms, 25 k-points): from 12 s (bands at 18 k-points) to 43 s (bands at 156 k-points) on 16 vCPUs (AMD EPYC), summing to 87 s.", "r²SCAN+SOC single point with band energies, 2 runs (12 atoms, 25 k-points, bands at 180 k-points): 1.9 to 3.0 min each on 16 vCPUs (Intel Xeon).", "BoltzTraP2, band interpolation and Boltzmann transport, 3 runs (12 atoms, 15 bands): from 14 s (308 irreducible k-points) to 22 s (586 irreducible k-points) on 4 vCPUs (AMD EPYC), summing to 57 s.", "Together these used 1.8 vCPU-hours."]}}